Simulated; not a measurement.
{"property": "migration barrier of a dopant or an impurity", "host": "Ni", "host_structure": "fcc", "guest": "Al", "defect": "Al on a site of Ni, paired with a vacancy of Ni", "definition": "The highest point of the lowest path that was found on which the guest can travel without end in at least one direction, counted from the defect's lowest form (a form is a relaxed local minimum). As for diffusion in equilibrium, the path needn't pass through that form, though a guest that starts there has to get out of it first. Only paths on which the vacancy stays within 3.5 Å of the guest's site count, so the path has any way that the vacancy needs round the guest as well as their exchange. It leaves out the energy to form the vacancy.", "method": "Plane-wave PAW DFT in our DFT code, on the host's r²SCAN lattice, with the supercell fixed and all atoms free. Forms were relaxed from many starts and joined by climbing-image elastic bands, in r²SCAN at 420 eV, in 108 sites with 2×2×2 k-points. In all it took 13 relaxations and 9 bands in r²SCAN. r²SCAN's barrier is from single points on the deciding structures, at 520 eV with 5×5×5 k-points. The moments were free, from one start in which none was reversed. There is no zero-point, thermal, spin–orbit or added dispersion term.", "known_errors": "r²SCAN missed 10 measured activation energies of solutes in Cu and Al by 0.23 eV on average (at worst 0.56 too low). No other host was checked. The search can miss a lower form or path. A second one, with other random starts and twice the effort, moved 3 of 97 barriers by over 0.1 eV. VASP, on the same structures, came within 0.02 eV of 18 r²SCAN barriers of closed-shell defects in hosts with a gap, on average, and 0.11 at worst.", "migration_barrier_eV": {"r2SCAN": 1.26}, "r2SCAN_barrier_is_for_travel": "in all three dimensions", "highest_hop_in_which_the_guest_moves": {"top_over_the_lowest_form_eV": {"r2SCAN": 0.8}, "top_over_its_own_lower_end_in_r2SCAN_as_relaxed_eV": 0.78}, "diffusion_by_thermal_vacancies": {"about": "The activation energy is the formation energy, less the binding (positive if they attract), plus the migration barrier, all in r²SCAN.", "r2SCAN_vacancy_formation_eV": 1.52, "r2SCAN_binding_of_the_lowest_pair_eV": 0.05, "r2SCAN_activation_energy_eV": 2.73}, "directions": {"about": "These are r²SCAN's as relaxed, and those by extent count from form A. Directions and planes are in the conventional cell, and stand for their equivalents, which together may span more dimensions than one path does. All but the lowest had a lighter search, and so are upper bounds.", "r2SCAN_barriers_by_extent_of_travel_eV": {"in all three dimensions": 1.21}}, "path": {"about": "Structures and energies here are r²SCAN's as relaxed, before the final single points, and energies count from form A. A letter stands for all of a form's copies by symmetry, and a hop may be taken either way. Up to five of the lowest forms are listed, with those on the path. Other atoms than those named may lie well off their sites.", "forms": {"A": {"r2SCAN_energy_eV": 0.0, "is": "Al on a site of Ni, with a site of Ni empty 2.5 Å from its own. Nearest to the guest are 11 Ni at 2.44 to 2.55 Å."}, "B": {"r2SCAN_energy_eV": 0.1, "is": "Al on a site of Ni, with a site of Ni empty 3.5 Å from its own. Nearest to the guest are 12 Ni at 2.47 to 2.48 Å."}}, "hops": [{"hop": 1, "between": ["A", "B"], "largest_moves": "Ni by 2.4 Å", "r2SCAN_energies_along_it_eV": [0.0, 0.27, 0.98, 1.21, 0.99, 0.35, 0.1], "is_the_highest": true, "its_moments_or_occupations_change_on_the_way": true}, {"hop": 2, "between": ["A", "A"], "largest_moves": "Al by 2.3 Å", "r2SCAN_energies_along_it_eV": [0.0, 0.18, 0.62, 0.78, 0.59, 0.18, 0.0]}], "a_sequence_of_hops_that_repeats": [1, 1, 2], "at_the_highest_saddle": "Nearest to the guest are 12 Ni at 2.43 to 2.66 Å."}, "r2SCAN_as_relaxed_by_sites_in_the_supercell_eV": {"108": 1.21}, "structures": {"about": "The cells are the host's r²SCAN ones. The atoms are those within 4.5 Å of the guest, in Å from it, as r²SCAN relaxed them. The saddle needn't lie beside the lowest form.", "space_group": "Fm-3m (225)", "conventional_cell_ang": [[3.478, 0.0, 0.0], [0.0, 3.478, 0.0], [0.0, 0.0, 3.478]], "supercell_ang": [[0.0, -10.433, 0.0], [-10.433, 0.0, 0.0], [0.0, 0.0, -10.433]], "lowest_form": ["Al 0.00 0.00 0.00", "Ni -1.69 -0.05 -1.76", "Ni 0.05 1.69 -1.76", "Ni -1.69 -0.05 1.76", "Ni 0.05 1.69 1.76", "Ni 1.79 1.69 0.00", "Ni -1.69 -1.79 0.00", "Ni 1.81 -0.06 -1.74", "Ni 0.06 -1.81 -1.74", "Ni 1.81 -0.06 1.74", "Ni 0.06 -1.81 1.74", "Ni 1.80 -1.80 0.00", "Ni 0.04 3.38 0.00", "Ni -3.38 -0.04 0.00", "Ni 0.06 -0.06 -3.47", "Ni 0.06 -0.06 3.48", "Ni 3.54 -0.06 0.00", "Ni 0.06 -3.54 0.00", "Ni -3.39 1.68 -1.72", "Ni -3.39 1.68 1.72", "Ni -1.68 3.39 1.72", "Ni -1.68 3.39 -1.72", "Ni -1.68 1.68 -3.47", "Ni -1.68 1.68 3.47", "Ni 1.80 3.41 -1.74", "Ni -3.41 -1.80 -1.74", "Ni 1.80 3.41 1.74", "Ni -3.41 -1.80 1.74", "Ni 1.81 1.68 -3.48", "Ni -1.68 -1.81 -3.48", "Ni -1.68 -1.81 3.48", "Ni 1.81 1.68 3.48", "Ni -1.68 -3.54 -1.74", "Ni 3.54 1.68 -1.74", "Ni -1.68 -3.54 1.74", "Ni 3.54 1.68 1.74", "Ni 1.80 -1.80 -3.48", "Ni 1.80 -1.80 3.48", "Ni 3.54 -1.80 -1.74", "Ni 1.80 -3.54 -1.74", "Ni 3.54 -1.80 1.74", "Ni 1.80 -3.54 1.74"], "highest_saddle": ["Al 0.00 0.00 0.00", "Ni -1.72 -1.71 0.00", "Ni 0.06 1.68 -1.76", "Ni 0.06 1.68 1.76", "Ni 1.81 1.69 0.00", "Ni -1.64 -0.08 -1.89", "Ni -1.64 -0.08 1.89", "Ni 0.08 -1.80 -1.75", "Ni 0.08 -1.80 1.75", "Ni 1.83 -0.06 -1.74", "Ni 1.83 -0.06 1.74", "Ni 1.82 -1.80 0.00", "Ni -2.52 0.85 0.00", "Ni 0.05 3.38 0.00", "Ni 0.11 -0.06 -3.50", "Ni 0.11 -0.06 3.50", "Ni 0.07 -3.52 0.00", "Ni 3.58 -0.06 0.00", "Ni -1.66 3.39 -1.73", "Ni -1.66 3.39 1.73", "Ni -3.39 -1.77 -1.73", "Ni -3.39 -1.77 1.73", "Ni -1.65 1.69 -3.51", "Ni -1.65 1.69 3.51", "Ni 1.82 3.41 -1.73", "Ni 1.82 3.41 1.73", "Ni -1.66 -3.53 -1.72", "Ni -1.66 -3.53 1.72", "Ni -3.43 1.70 -1.88", "Ni -3.43 1.70 1.88", "Ni 1.83 1.68 -3.47", "Ni 1.83 1.68 3.47", "Ni -1.65 -1.83 -3.50", "Ni -1.65 -1.83 3.50", "Ni 3.58 1.68 -1.72", "Ni 3.58 1.68 1.72", "Ni 1.83 -1.80 -3.47", "Ni 1.83 -1.80 3.47", "Ni 1.82 -3.54 -1.73", "Ni 1.82 -3.54 1.73", "Ni 3.57 -1.80 -1.73", "Ni 3.57 -1.80 1.73"]}, "warnings_in_any_run_including_those_set_aside": {"cutoff_below_recommended": "The cutoff of 420 eV is below the recommended 500 eV.", "neb_electronic_states": "The barrier may be based on energies from two different electronic states."}, "run_times": ["a stretch of the search, which is many r²SCAN relaxations and elastic bands, in our DFT code, 2 runs (107 atoms): 1,609 to 6,630 s each on 32 vCPUs (AMD EPYC).", "r²SCAN single point, at the higher cutoff and on the finer mesh, in our DFT code, 5 runs (107 atoms): 188 to 199 s each on 16 vCPUs (AMD EPYC).", "r²SCAN single point, at the higher cutoff and on the finer mesh, in our DFT code, 10 runs (107 atoms): 843 to 1,623 s each on 32 vCPUs (AMD EPYC, Intel Xeon).", "r²SCAN relaxation and single point of a cell without the pair, in our DFT code, 3 runs (107 to 108 atoms): 285 to 469 s each on 16 vCPUs (AMD EPYC).", "r²SCAN relaxation and single point of a cell without the pair, in our DFT code, 6 runs (107 to 108 atoms): 822 to 1,675 s each on 32 vCPUs (AMD EPYC, Intel Xeon)."]}